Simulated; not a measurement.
{"formula": "SrPdGe3", "space_group": "I4mm", "property": "orbital make-up of the electronic states", "method": {"name": "r²SCAN, with Löwdin's projections of the states", "program": "our DFT code", "known_error": "In our tests on 61 crystals, our DFT code and VASP agreed within 0.05 eV on a centre and 1 point on a share nine times in ten, but another choice of orbitals often changes a share by 10 to 60% of itself, and typically moves a centre by 0.1 eV, or by 0.3 for an early metal's d and 0.7 for a metal's p."}, "notes": ["Our DFT code projects the states on free atoms' orbitals, made orthogonal by Löwdin's method, and our own script averages over energy, so counts and shares are approximate.", "A shell's centre is the mean energy of the middle 80% of its filled states, over all its element's atoms, and its marks are the means around their 10% and 90% points. Its count includes its share of the bonds, so a formally empty shell has one too.", "Energies are from the Fermi level, and states are counted down to −12 eV, or −17 for Ge 4s and Ge 4p. A shell may have gaps between its marks, so its centre is a mean and needn't be a level. Weight in a distant band can pull a mark far out, and the centre too.", "Densities of states are of both spins, and are converged to about 5%, except beside narrow peaks and in dips. Those at the Fermi level are averaged over about 0.1 eV, so beside a steep edge they take in its tail.", "The rest of the states lies in shells that aren't named, such as most elements' outer s, or in no orbital, as between the atoms. Most metals' empty p shells aren't projected on, so their neighbours' counts and shares take in part of that weight.", "The empty d shell of Sr is projected on for the shares, and not for the counts.", "The d shell of Sr is wide enough to take in part of the neighbours' states, so its weight at the Fermi level can be too high."], "structure": {"cell": {"a": 4.484, "c": 10.277}, "sites": [["Sr", "2a", 0, 0, 0], ["Pd", "2a", 0, 0, 0.356], ["Ge", "2a", 0, 0, 0.5999], ["Ge", "4b", 0, 0.5, 0.245]], "relaxed_in": "r²SCAN", "starting_structure": "a calculated one from the Materials Project"}, "values": {"filled_shells": {"Pd 4d": {"electrons_per_atom": 9.3, "centre_eV": -3.84, "lower_mark_eV": -5.3, "upper_mark_eV": -2.2}, "Ge 4s": {"electrons_per_atom": 1.5, "centre_eV": -8.36, "lower_mark_eV": -11.4, "upper_mark_eV": -2.4}, "Ge 4p": {"electrons_per_atom": 2.8, "centre_eV": -3.3, "lower_mark_eV": -7.9, "upper_mark_eV": -0.8}}, "states_at_the_fermi_level_per_eV_per_atom": 0.34, "mean_states_per_eV_per_atom_in_ranges_from_the_fermi_level": {"−1.5 to 0 eV": 0.4, "−0.3 to 0 eV": 0.32, "0 to 0.3 eV": 0.37, "0 to 1.5 eV": 0.25}, "shares_at_the_fermi_level_percent": {"Ge 4p": 61, "Pd 4d": 13, "Sr 4d": 11, "Ge 4s": 9, "the rest": 6}, "states_at_the_fermi_level_per_eV_per_atom_of_its_element": {"Sr 4d": 0.2, "Pd 4d": 0.22, "Ge 4s": 0.052, "Ge 4p": 0.35}}, "ground_state": {"method": "r²SCAN", "program": "our DFT code", "energy_above_hull_meV_per_atom": 0, "magnetic_order": "none"}, "notes_on_the_results": {"notes": ["Within 1.5 eV of the Fermi level the density of states, per eV and atom and averaged over about 0.1 eV, is highest (0.51) at −1.20 eV. Within 1.5 eV of the Fermi level it is lowest (0.15) at +0.90 eV."]}, "run_times": {"this_property": ["Our DFT code, r²SCAN single point with density of states, 2 runs (5 atoms, 9×9×9 k-mesh, 16×16×16 k-mesh for the density of states): 42 to 46 s each on 4 vCPUs (AMD EPYC).", "Of these, the runs added for the analysis of the shells used 2.8 vCPU-minutes.", "Of these, the runs added for the analysis of the Fermi level used 3.1 vCPU-minutes."]}}